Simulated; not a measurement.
{"formula": "Zn4Se3S", "space_group": "R3m", "property": "point defect", "of": {"defect": "Al on Zn's site", "site": ["Zn", "3a", 0, 0, 0]}, "method": {"name": "r²SCAN supercell at one k-point, searched from several starting structures in PBEsol, corrected for its size, and set against HSE06's band edges", "program": "VASP 6.6.1, with our DFT code for the band edges and the permittivity, and pydefect 0.10.1 for the correction", "known_error": "Twenty donors' levels were 0.15 eV from measured ones on average, but the seven deeper than 0.1 eV were 0.4 off and the worst 1.4; formation energies were 0.5 eV off for Schottky and Frenkel pairs, nearly all in halides, and a like calculation of neutral oxygen vacancies was 0.8 eV off."}, "notes": ["The remaining notes are on the crystal's structure and ground state.", "The gap in r²SCAN is typically 20 to 30% too narrow, by our tests."], "caution": "Some of these results are doubtful; see the notes after them.", "values": {"host_band_gap_eV": 2.47, "stable_charges": [1, 0], "transition_levels": [{"charges": "+1/0", "above_valence_band_eV": 2.45, "below_conduction_band_eV": 0.02, "kind": "shallow donor"}], "formation_energy_with_fermi_level_at_valence_band_top_eV": {"+1": -1.4, "0": 1.05, "-1": 4.15}, "formation_energy_with_fermi_level_in_mid_gap_eV": -0.16, "growth_for_these_energies": {"favours_the_defect": "most", "chemical_potentials_from_elements_at_0_K_eV": {"Al": -0.28, "Zn": 0.0}, "in_equilibrium_with": ["the phases into which the crystal would decompose, in its place", "elemental Zn", "solid ZnS from the Materials Project", "solid ZnAl₂S₄ from the Materials Project"]}}, "structure": {"cell": {"a": 3.957, "c": 38.791}, "sites": [["Zn", "3a", 0, 0, 0], ["Zn", "3a", 0, 0, 0.2482], ["Zn", "3a", 0, 0, 0.4966], ["Zn", "3a", 0, 0, 0.7448], ["Se", "3a", 0, 0, 0.3114], ["Se", "3a", 0, 0, 0.5598], ["Se", "3a", 0, 0, 0.8081], ["S", "3a", 0, 0, 0.0602]], "relaxed_in": "r²SCAN", "starting_structure": "a calculated one from the Alexandria database"}, "ground_state": {"method": "r²SCAN", "program": "our DFT code", "energy_above_hull_meV_per_atom": 9, "magnetic_order": "none"}, "notes_on_the_results": {"notes": ["Charges from +1 to −1 were calculated, in a supercell of 56 atoms whose images lie 10.5 Å apart. There, at one mean-value k-point, away from Γ, VASP relaxed twelve defect structures with PBEsol, and then, with r²SCAN, the best at each charge that the defect held. A relaxation stops, often at its first step in the second functional, once it is predicted to gain under 4 meV more in the first or 8 meV in the second, and that gain is counted. One that runs out of steps may have up to 50 meV left. The size correction (after Kumagai and Oba) uses a static permittivity of 9.2 to 9.3 by axis. Of three sites it is on the one that is lowest at a charge of +1, by 0.07 and 0.09 eV in PBEsol. Its other charges were started only there, and on another site its levels may differ. Of the four sites that Zn has, only three were calculated.", "Aligned by the mean electrostatic potential, HSE06's valence-band top lies 0.35 eV below r²SCAN's, and its conduction-band bottom 0.22 eV above r²SCAN's, whose gap is 1.91 eV with the supercell's settings. Unless it is said below, a deep level stays put while those edges move, so its depth changes by that edge's shift.", "The level (+1/0) is shallow: no deeper state of its electron was found by a search that began in PBEsol, and a hydrogen-like model with a calculated band mass of 0.16 free-electron masses binds it by roughly 0.025 eV. No negative state was found to be stable in the gap (though the crossing (+1/−1) lies only 0.30 eV inside the conduction band).", "At a charge of +1, it has 1 S at 2.27 Å and 3 Se at 2.39 Å, where Zn had 1 S at 2.33 Å and 3 Se at 2.44 Å.", "At a charge of −1 it or the atoms near it can rearrange, but the best such structure that was found misses being stable by 0.63 eV where it comes nearest: it has 1 S at 2.25 Å, 1 Zn at 2.41 Å and 2 Se at 2.46 Å, where Zn had 1 S at 2.33 Å and 3 Se at 2.44 Å (of which 1 Se is now 3.20 Å away), and lies 1.0 Å off the site, and one Zn atom has moved 0.8 Å off its site.", "These energies put the crystal 9 meV per atom above its competing phases of other formulas, which is within the functional's error, so it is taken as level with them, which narrows the chemical potentials' range or fixes them.", "With the Fermi level less than 1.40 eV above the valence-band top its energy is below zero, so it would form until it had pushed the Fermi level back.", "Only the nearest neighbours are listed, so longer bonds may be left out. HSE06 often makes so wide a gap too narrow, by a few tenths of an eV or, in the widest, by over 2 eV, so levels may lie further from one edge or both than is given, and one just inside the true gap may be missed. The edges' error also passes into the formation energies of charged states, and of those with a shallow or localised carrier."]}, "run_times": {"this_property": ["Our DFT code, r²SCAN single point (8 atoms, 64 k-points): 6 s on 4 vCPUs (Intel Xeon Platinum 8488C).", "Our DFT code, HSE06 single point (8 atoms, 64 k-points): 29 s on 16 vCPUs (AMD EPYC).", "Our DFT code, r²SCAN single point with band energies (8 atoms, 121 k-points, bands at 4 k-points): 11 s on 4 vCPUs (Intel Xeon Platinum 8488C).", "Our DFT code, r²SCAN DFPT Γ-point phonons, permittivity and Born charges with their ground state (8 atoms, 100 k-points, further k-points of its own for the field's response): 3.2 min on 4 vCPUs (AMD EPYC 7R32).", "pydefect, finite-size charge corrections, 12 runs: 2 to 4 s each on 4 vCPUs (AMD EPYC), summing to 31 s.", "Its runs, timed or not, include those on the perfect crystal, and any on an element, but not those behind its hull of competing phases."]}}